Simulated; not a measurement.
{"formula": "Ba4AgI2Br", "space_group": "P2/m", "property": "band gap", "method": {"name": "HSE06, without phonons or spin–orbit coupling", "program": "dft", "known_error": "In our tests HSE06 left no gap in two magnets that are measured to have one of about 1 eV or more."}, "notes": ["The calculation keeps the crystal's symmetry, so it could miss a gap that needs orbitals or charges to order, or atoms to pair.", "The remaining notes are on the crystal's structure and ground state.", "Without a U, r²SCAN+rVV10 can turn an insulating oxide or halide with moments into a metal.", "r²SCAN+rVV10 can give a metal moments that are too large, or that the real one lacks, and can choose the wrong order."], "structure": {"cell": {"a": 8.341, "b": 4.68, "c": 8.741, "beta": 107.87}, "sites": [["Ag", "1a", 0, 0, 0], ["Ba", "2m", 0.2528, 0, 0.7706], ["Ba", "2n", 0.2333, 0.5, 0.223], ["I", "1f", 0, 0.5, 0.5], ["I", "1g", 0.5, 0, 0.5], ["Br", "1e", 0.5, 0.5, 0]], "relaxed_in": "r²SCAN+rVV10", "starting_structure": "a calculated one from the Alexandria database"}, "values": {"band_gap_eV": 0.0, "sizes_of_the_largest_moments_within_atomic_spheres_μB": {"Ag": 0.13}}, "ground_state": {"method": "r²SCAN+rVV10", "program": "dft", "energy_above_hull_meV_per_atom": 35, "band_gap_eV": 0.0, "band_gap_with_spin_orbit_eV": 0.0, "magnetic_order": "antiferromagnetic"}, "run_times": {"this_property": ["HSE06 single point with band energies (16 atoms, 24 k-points, bands at 12 k-points, spin-polarised): 71 s on 32 vCPUs (Intel Xeon).", "PBEsol+U single point (16 atoms, 6 k-points, spin-polarised): 9 s on 4 vCPUs (AMD EPYC).", "HSE06 single point (16 atoms, 24 k-points, spin-polarised): 37 s on 32 vCPUs (Intel Xeon).", "Together these used 58 vCPU-minutes."]}}